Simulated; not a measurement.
{"formula": "Tm6UO12", "space_group": "R-3", "property": "point defect", "of": {"defect": "interstitial O"}, "method": {"name": "HSE06 supercell at one k-point, with the atoms held where r²SCAN left them after a search in PBEsol, and corrected for its size", "program": "VASP 6.6.1, with our DFT code for the band gap and the permittivities, and pydefect 0.10.1 for the correction"}, "notes": ["Charges from +2 to −2 were calculated, in a supercell of 76 atoms whose images lie 9.8 Å apart. There, at one mean-value k-point, away from Γ, VASP relaxed 16 defect structures with PBEsol, and then, with r²SCAN, the best at each charge that the defect held. A relaxation stops, often at its first step in the second functional, once it is predicted to gain under 4 meV more in the first or 8 meV in the second, and that gain is counted. One that runs out of steps may have up to 50 meV left. The size correction (after Kumagai and Oba) uses a static permittivity of 13.9 to 15.1 by axis.", "Each charge's spin was chosen at a k-point that splits degenerate levels, and in PBEsol unless another came close there, so a higher one may be the true one. Only its likeliest places were calculated, so a lower one may have been missed. Only the nearest neighbours are listed, so longer bonds may be left out.", "The remaining notes are on the crystal's structure and ground state.", "Tm is calculated as trivalent, with its 4f electrons held in the core, so their moment and levels are left out. Its PAW file is pslibrary's, regenerated with an added f projector that was set by agreement with VASP.", "Tm's empty 4f level may really lie below the conduction band, and narrow the gap.", "Where empty 5f levels set the gap, that in r²SCAN can be far narrower than a hybrid functional's, and we haven't tested it against measurement.", "With spin–orbit coupling a gap in r²SCAN is usually too narrow, so it needn't be nearer the real one than the gap without.", "The ground state's values with spin–orbit coupling are our DFT code's without it, plus the changes that VASP finds in r²SCAN, since our DFT code can't add it with our PAW files that hold 4f electrons in the core."], "caution": "Some of these results are doubtful; see the notes after them.", "values": {"host_band_gap_eV": 3.72, "stable_charges": [1, 0, -2], "transition_levels": [{"charges": "+1/0", "above_valence_band_eV": 0.8, "below_conduction_band_eV": 2.91}, {"charges": "0/-2", "above_valence_band_eV": 1.83, "below_conduction_band_eV": 1.89}]}, "structure": {"cell": {"a": 9.787, "c": 9.18}, "sites": [["Tm", "18f", 0.0356, 0.2499, 0.6403], ["U", "3a", 0, 0, 0], ["O", "18f", 0.029, 0.2187, 0.3964], ["O", "18f", 0.0331, 0.1976, 0.8851]], "relaxed_in": "r²SCAN", "starting_structure": "a calculated one from the Open Quantum Materials Database"}, "ground_state": {"method": "r²SCAN", "program": "our DFT code", "energy_above_hull_meV_per_atom": 0, "magnetic_order_without_4f_moments": "none"}, "notes_on_the_results": {"notes": ["VASP then ran HSE06 on five of the defect's structures and on the perfect cell, with the atoms held. Those are the states that were stable in r²SCAN or might become so, and the hybrid hasn't tested any other charge. The valence-band top is the perfect cell's highest level, moved by r²SCAN's step from its k-point to the true top, and the gap of 3.7 eV is HSE06's by our DFT code. These values leave out spin–orbit coupling, which narrows the ground state's gap by 0.18 eV. The 4f electrons of Tm are held in the core, so any band edge, level or trapping that they would bring is left out.", "As the Fermi level rises through the gap, the defect's charge goes from +1 to 0, then −2. (+1/0) lies 0.80 eV above the valence-band top and 2.91 eV below the conduction-band bottom. (0/−2) lies 1.83 eV above the valence-band top and 1.89 eV below the conduction-band bottom. It takes more than one electron at once (negative U), and there the charge −1 lies 0.54 eV higher.", "Counting from the valence-band top, the study from r²SCAN's energies, in the same gap, has (+1/0) at 0.95 eV; (0/−2) at 1.64 eV.", "At a charge of −2, it has 3 Tm at 2.22 Å, 1 U at 2.21 Å and 6 O at 2.52 to 2.60 Å. At a charge of 0, it has 1 O at 1.50 Å. At a charge of +1, with one unpaired electron and 75% of the atoms' spin on two O, it has 1 O at 1.40 Å.", "At a charge of +1, HSE06 leaves a force of 2.5 eV/Å, net of any in the perfect cell, on an atom, so that state might gain up to some tenths of an eV by relaxing.", "Much of the conduction-band bottom lies on U, whose 5f levels r²SCAN misplaces, so the defect's levels are less sure than usual.", "HSE06 often makes so wide a gap too narrow, by a few tenths of an eV or, in the widest, by over 2 eV, so levels may lie further from one edge or both than is given, and one just inside the true gap may be missed.", "The remaining notes are on the crystal's structure and ground state.", "The ground state's band edges weren't searched for again with spin–orbit coupling, so its gap with that may be too wide."], "on_the_method": {"known_error": "This sort of defect wasn't checked systematically, but donors' levels deeper than 0.1 eV were 0.3 eV from measured ones on average, and anion vacancies' 0.5 eV."}}, "run_times": {"this_property": ["Our DFT code, r²SCAN single point (19 atoms, 54 k-points): 11 s on 4 vCPUs (AMD EPYC).", "Our DFT code, HSE06 single point with band energies (19 atoms, 54 k-points, bands at 1 k-point): 93 s on 16 vCPUs (AMD EPYC).", "Our DFT code, r²SCAN single point with band energies (19 atoms, 100 k-points, bands at 4 k-points): 16 s on 4 vCPUs (AMD EPYC).", "Our DFT code, r²SCAN DFPT Γ-point phonons, permittivity and Born charges with their ground state (19 atoms, 81 k-points, 200-point k-mesh for the field's response in a reduced basis): 10 min on 16 vCPUs (AMD EPYC).", "pydefect, finite-size charge corrections, 27 runs: 2 to 3 s each on 4 vCPUs, summing to 62 s.", "Its runs, timed or not, include those on the perfect crystal, and the semilocal search for the defect's structures."]}}